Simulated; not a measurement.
{"formula": "SrGa2S4", "space_group": "Cccm", "property": "elastic stiffness", "method": {"name": "r²SCAN, from the stresses under strains of about 1% with the atoms relaxed, at 0 K", "program": "dft", "known_error": "In our tests of r²SCAN on semiconductors and insulators without moments, the bulk modulus was typically 6% from the measured one (167 crystals), and the shear modulus 4%, mostly too high (57)."}, "notes": ["The constants are the independent ones, in Voigt's notation, with x along a and y in the plane of a and b.", "The first three moduli are a polycrystal's, as Hill's means of Reuss's and Voigt's bounds, and they give the sound speeds and the Debye temperature. The hydrostatic bulk modulus is a single crystal's, in the limit of zero pressure. The minimum conductivity is Cahill's estimate of what vibrations alone would carry in the same solid fully disordered, at high temperature, and isn't the crystal's.", "An elastically stable crystal can still have unstable vibrations.", "The remaining notes are on the crystal's structure and ground state.", "A real form can lie above another if it is made at high pressure or temperature. DFT can also misrank two forms, as r²SCAN puts rutile above anatase, and hcp Co above bcc.", "The gap in r²SCAN is typically 20 to 30% too narrow, by our tests."], "caution": "The crystal's structure or ground state is in some doubt; see the notes after the results.", "structure": {"cell": {"a": 6.023, "b": 10.508, "c": 10.562}, "sites": [["Sr", "4a", 0, 0, 0.25], ["Ga", "8l", 0.0012, 0.2629, 0], ["S", "8k", 0.25, 0.25, 0.1636], ["S", "8l", 0.2318, 0.9133, 0]], "relaxed_in": "r²SCAN", "starting_structure": "a calculated one from the Materials Project"}, "values": {"bulk_modulus_GPa": 39.1, "shear_modulus_GPa": 24.3, "young_modulus_GPa": 60.5, "poisson_ratio": 0.24, "elastically_stable": true, "elastic_constants_GPa": {"C11": 120, "C12": 19.6, "C13": 19.3, "C22": 61.5, "C23": 20.6, "C33": 64.3, "C44": 18.0, "C55": 21.1, "C66": 25.9}, "density_g_per_cm3": 3.53, "hydrostatic_bulk_modulus_GPa": 37.7, "bulk_modulus_bounds_GPa": [37.7, 40.6], "shear_modulus_bounds_GPa": [23.2, 25.4], "universal_anisotropy_index": 0.55, "bulk_over_shear_modulus": 1.61, "young_moduli_along_x_y_z_GPa": [111, 53.3, 56.0], "linear_compressibilities_along_x_y_z_per_TPa": [4.8, 11.2, 10.5], "longitudinal_sound_speed_km_per_s": 4.5, "transverse_sound_speed_km_per_s": 2.63, "mean_sound_speed_km_per_s": 2.91, "debye_temperature_K": 301, "minimum_lattice_thermal_conductivity_W_per_m_K": 0.65}, "ground_state": {"method": "r²SCAN", "program": "dft", "energy_above_hull_meV_per_atom": 14, "magnetic_order": "none"}, "notes_on_the_results": {"notes": ["The remaining notes are on the crystal's structure and ground state.", "The crystal lies 14 meV per atom above another structure of this formula, one from the Materials Project in space group Fddd."]}, "run_times": {"this_property": ["r²SCAN relaxation in a fixed cell for the elastic constants, 7 runs (14 atoms, 75 k-points): from 8 s (1 step) to 28 s (5 steps) on 16 vCPUs (AMD EPYC), summing to 1.9 min."]}}